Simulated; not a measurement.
{"formula": "Cu3PS4", "space_group": "Pmn2_1", "property": "doping limits", "method": {"name": "r²SCAN supercells of the charged native defects, at one k-point, corrected for their size, and set against HSE06's band edges", "program": "VASP 6.6.1, with our DFT code for the band edges and the permittivity, and pydefect 0.10.1 for the correction", "known_error": "Where two crystals' limits differed by 0.75 eV or more, the one with the lower value had reached the higher measured carrier density in 26 of 26 p-type pairs, mostly against three oxides, and 36 of 47 n-type ones, and in wide gaps the limits can be too hopeful by 0.7 eV or more."}, "notes": ["The limits are from vacancies of Cu, P and S; the vacancy of a whole PS₄ ion; interstitial Cu, P and S; the antisites S on Cu, S on P, Cu on S, P on Cu, Cu on P and P on S. Net charges are in brackets, with any spin. With its electrons paired, each is taken at its usual charges, or, if it has none, at growing charges of both signs, up to one that is too great for it, and beyond 4 only as far as its ions' full charges lead. Unpaired electrons are tried where one of those states has a level for them. A listed state needn't be the defect's stable one anywhere in the gap, and at a high charge may include carriers that the host traps beside it. No molecular ion was calculated as an interstitial. The supercell has 64 atoms, and its images lie 11.3 Å apart. There, at one mean-value k-point, away from Γ, VASP relaxed 70 defect structures with PBEsol, and then, with r²SCAN, each defect's best at each charge that it held. A relaxation stops, often at its first step in the second functional, once it is predicted to gain under 4 meV more in the first or 8 meV in the second, and that gain is counted. One that runs out of steps may have up to 50 meV left. The size correction (after Kumagai and Oba) uses a static permittivity of 9.6 to 10.2 by axis.", "A limit is the Fermi level at which the first of these native defects costs nothing, and says nothing of whether a dopant dissolves or is shallow.", "The remaining notes are on the crystal's structure and ground state.", "r²SCAN puts Cu's and Ag's filled d levels too high, so such a compound's gap is typically 0.6 to 1.1 eV too narrow, and can close."], "structure": {"cell": {"a": 7.22, "b": 6.291, "c": 6.038}, "sites": [["Cu", "2a", 0, 0.1514, 0], ["Cu", "4b", 0.2471, 0.3248, 0.4924], ["P", "2a", 0, 0.8256, 0.5027], ["S", "2a", 0, 0.1355, 0.6231], ["S", "2a", 0, 0.8213, 0.158], ["S", "4b", 0.2372, 0.668, 0.6183]], "relaxed_in": "r²SCAN", "starting_structure": "a measured one from the Crystallography Open Database"}, "values": {"host_band_gap_eV": 2.24, "p_type_limit_above_valence_band_eV": -1.15, "n_type_limit_below_conduction_band_eV": 1.1, "growth_for_these_limits": "the best for each doping"}, "ground_state": {"method": "r²SCAN", "program": "our DFT code", "energy_above_hull_meV_per_atom": 0, "magnetic_order": "none"}, "notes_on_the_results": {"notes": ["Aligned by the mean electrostatic potential, HSE06's valence-band top lies 0.69 eV below r²SCAN's, and its conduction-band bottom 0.15 eV above r²SCAN's, whose gap is 1.40 eV with the supercell's settings. The chemical potentials are bounded by the crystal's competing phases, calculated in our DFT code with r²SCAN at 0 K. Any lower form of its own formula is ignored.", "p-type limit: −1.15 eV, counted from the valence-band top into the gap, and so inside the band. Only with the Fermi level there would interstitial Cu (+) and interstitial P (3+) cost nothing. This is in the growth that favours p-type doping most, with chemical potentials, counted from the elements at 0 K, of −0.63 eV for Cu, −1.09 eV for P and 0.00 eV for S, in equilibrium with elemental S.", "In that growth, with the Fermi level at the valence-band top, the formation energies, in the order in which the donors would pin it, are 1.15 eV for interstitial Cu (+), 3.45 eV for interstitial P (3+), 1.19 eV for S on Cu (+), 1.21 eV for S on P (+), 2.59 eV for P on Cu (2+), 2.89 eV for interstitial P (2+, spin 1/2), 4.67 eV for the PS₄ vacancy (3+), 2.27 eV for Cu on S (+), 3.37 eV for interstitial P (+) and 3.41 eV for P on Cu (+, spin 1/2). Where a defect costs more at a greater charge, by these energies it never takes that charge with the Fermi level in the gap. Interstitial Cu (+) has 5 S at 2.40 to 2.88 Å, 5 Cu at 2.46 to 2.69 Å and 1 P at 2.92 Å.", "n-type limit: 1.10 eV, counted from the conduction-band bottom into the gap. With the Fermi level there, the Cu vacancy (−) costs nothing. This is in the growth that favours n-type doping most, with chemical potentials, counted from the elements at 0 K, of −0.01 eV for Cu, −0.34 eV for P and −0.65 eV for S, in equilibrium with solid Cu₃S₂ (structure by analogy) and solid Cu₂P from Alexandria. The limit depends on how stable solid Cu₃S₂ and solid Cu₂P really are, for which only a predicted structure was used.", "In that growth, with the Fermi level at the conduction-band bottom, the formation energies, in the order in which the acceptors would pin it, are −1.10 eV for the Cu vacancy (−), −0.54 eV for P on S (−), −0.94 eV for Cu on P (3−, spin 1/2), −0.41 eV for Cu on P (4−), 0.59 eV for the S vacancy (2−), 1.22 eV for the P vacancy (4−, spin 1/2), 1.16 eV for Cu on S (3−), 1.95 eV for the P vacancy (5−), 1.47 eV for Cu on S (2−, spin 1/2), 2.88 eV for interstitial S (2−), 1.65 eV for Cu on S (−) and 2.95 eV for interstitial S (−, spin 1/2). Where a defect costs more at a greater charge, by these energies it never takes that charge with the Fermi level in the gap. Around the Cu vacancy (−), its 4 nearest S (at first 2.28 to 2.32 Å away) move about 0.05 Å inwards.", "The S vacancy (2+), the S vacancy (+), interstitial P (5+), interstitial P (4+), S on Cu (3+), S on Cu (2+), Cu on S (3+), Cu on S (2+), P on Cu (4+) and P on Cu (3+) are left out, since each doesn't hold that charge here, and takes electrons from the valence band or from distant atoms. The S vacancy (−) is left out, since it doesn't hold that charge here, and gives electrons to the conduction band or to distant atoms. Whether a defect holds a charge was tested only in PBEsol or r²SCAN, so a state that is left out might be held with the Fermi level between r²SCAN's band edge and HSE06's. The p-type limit lies beyond r²SCAN's own band edge, so such a state could pin the Fermi level sooner. A hole or an electron in a wide orbital that is made of a band's own states is taken to move with that band's edge from r²SCAN to HSE06. The formation energies above include that change, which is 0.69 eV for P on Cu (+, spin 1/2). Far inside a band, a charge state that wasn't calculated can form first. So may one that the defect doesn't hold at the band's edge. Such a limit can therefore be too hopeful, by up to about 1 eV."]}, "run_times": {"this_property": ["Our DFT code, r²SCAN single point (16 atoms, 36 k-points): 8 s on 4 vCPUs (AMD EPYC).", "Our DFT code, HSE06 single point with band energies (16 atoms, 54 k-points, bands at 3 k-points): 85 s on 16 vCPUs (AMD EPYC).", "Our DFT code, r²SCAN single point with band energies (16 atoms, 64 k-points, bands at 4 k-points): 13 s on 4 vCPUs (AMD EPYC).", "Our DFT code, r²SCAN DFPT Γ-point phonons, permittivity and Born charges with their ground state (16 atoms, 96 k-points, further k-points of its own for the field's response): 80 s on 16 vCPUs (AMD EPYC).", "pydefect, finite-size charge corrections, 92 runs: 2 to 4 s each on 4 vCPUs, summing to 3.4 min.", "Its runs, timed or not, include those on the perfect crystal, and any on an element, but not those behind its hull of competing phases."]}}